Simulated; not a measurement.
{"material": "amorphous In₆₂Sn₃₈ oxide", "nominal_atomic_percent": {"In": 23.05, "O": 62.83, "Sn": 14.13}, "how_its_cells_were_made": "The learned potential PET-MAD-S 1.6 cooled 6 melts of about 100 atoms (starting temperature 3500 to 4000 K) at 78 to 240 K/ps, with its pressure corrected to DFT's, to 45% of their starting temperature, and then to 300 K in a few ps. VASP, in r²SCAN+rVV10 without spin, then relaxed each glass's atoms and volume at 0 K. Springs kept the hot anions from pairing. So fast a quench leaves more disorder than a real glass has, and the composition may really crystallise or unmix.", "cell": "Number 3 of 6. One cell's values scatter about the glass's.", "atoms_in_the_cell": {"In": 22, "O": 61, "Sn": 14}, "structure": {"method": "A learned potential's quench, last relaxed in r²SCAN+rVV10 by our DFT code.", "cubic_cell_side_angstrom": 10.759, "positions_angstrom": {"In": [[2.33, 3.23, 3.3], [1.69, 7.72, 4.62], [1.5, 9.77, 8.6], [7.67, 10.49, 2.58], [7.22, 2.24, 10.56], [1.52, 2.72, 9.92], [9.59, 4.96, 9.7], [8.79, 2.53, 4.81], [4.32, 4.25, 0.63], [9.32, 7.42, 7.97], [5.46, 2.39, 3.14], [3.9, 4.55, 5.99], [7.46, 5.1, 1.89], [9.39, 5.74, 4.34], [0.65, 0.1, 3.19], [2.2, 1.64, 6.22], [3.92, 10.47, 3.82], [4.02, 0.49, 0.81], [9.02, 8.06, 1.03], [4.07, 9.19, 6.82], [1.08, 5.67, 1.57], [2.6, 6.26, 9.06]], "O": [[3.07, 5.09, 2.18], [8.55, 1.28, 1.12], [5.94, 3.06, 9.07], [10.72, 8.92, 7.43], [3.81, 2.69, 7.17], [4.77, 4.2, 4.03], [2.93, 4.28, 9.93], [0.25, 9.35, 4.57], [4.07, 7.88, 2.22], [3.03, 0.16, 7.59], [5.68, 5.98, 1.42], [8.5, 3.96, 3.25], [6.11, 3.33, 1.33], [7.24, 1.37, 3.86], [2.48, 5.43, 7.24], [0.45, 6.21, 5.19], [4.69, 1.4, 4.91], [8.07, 9.12, 7.34], [0.97, 9.55, 10.64], [5.41, 0.24, 2.35], [7.64, 5.75, 8.52], [0.78, 3.03, 7.85], [9.7, 4.09, 5.8], [1.2, 7.56, 2.54], [8.85, 3.45, 8.36], [2.0, 3.64, 5.34], [0.21, 0.79, 6.44], [5.51, 5.16, 7.17], [7.04, 8.69, 1.57], [5.81, 0.16, 7.54], [3.9, 9.24, 0.04], [3.43, 6.46, 4.87], [8.51, 6.93, 5.88], [8.24, 9.46, 4.48], [5.82, 0.56, 10.12], [9.36, 6.97, 10.11], [0.46, 4.13, 2.83], [6.4, 6.71, 3.95], [2.47, 10.26, 2.18], [8.51, 0.84, 6.24], [6.92, 2.84, 6.03], [2.18, 1.23, 4.13], [6.38, 8.37, 9.57], [8.52, 3.91, 0.46], [8.79, 9.6, 10.2], [3.18, 1.45, 9.96], [8.26, 1.1, 8.97], [9.8, 9.84, 1.96], [0.53, 1.6, 1.04], [5.63, 7.84, 6.84], [10.06, 1.66, 3.44], [9.15, 6.37, 2.29], [4.64, 6.46, 9.92], [2.85, 8.21, 8.21], [0.3, 4.14, 0.19], [2.92, 9.28, 5.13], [0.24, 0.89, 9.24], [5.69, 9.71, 5.1], [1.79, 6.9, 0.05], [10.69, 5.82, 8.12], [3.64, 2.41, 1.85]], "Sn": [[9.9, 2.94, 1.82], [6.45, 0.79, 5.69], [9.84, 1.77, 7.82], [7.04, 3.97, 7.63], [10.14, 0.12, 0.18], [2.28, 8.53, 1.12], [4.58, 1.51, 8.54], [7.25, 10.12, 8.97], [4.55, 6.17, 3.29], [5.39, 7.97, 0.63], [9.7, 9.88, 5.95], [0.72, 4.74, 6.59], [6.96, 8.08, 5.28], [5.9, 6.73, 8.42]]}}, "density": {"method": "The volume that VASP's r²SCAN+rVV10 gave after the learned potential's quench.", "known_error": "It was 4% from the measured density (root mean square) in 45 oxide glasses and dense films.", "g_per_cm3": 6.89}, "thermal_conductivity": {"method": "Calculated by the harmonic theory of Allen and Feldman, in r²SCAN+rVV10 without spin, by our plane-wave PAW DFT code. That relaxed the cell's atoms again at its volume, to 0.003 eV/Å, and found its force constants by perturbation theory, at 500 eV and Γ. They were interpolated to 4×4×4 wavevectors, with the long-ranged forces of the Born charges. A mode's diffusivity sums its couplings to the others by the heat flux, and we gave that sum's delta function a Gaussian's standard deviation of 1.1 meV, which is four spacings of the lower half of the modes. The modes have Bose–Einstein statistics, and the structure is frozen at every temperature. Anharmonicity, the long free paths of sound waves, any electrons' heat and a film's interfaces are left out.", "known_error": "It usually reads low, and it failed its check on films. For about 55 bulk oxide glasses at room temperature, it gave a median 0.8 of the measured value, and 0.65 to 1.1 for eight in ten. About a quarter of those were measured as diffusivities, which we multiplied by our own heat capacities. For 19 oxide and nitride films the median was 0.8 too, but that range was 0.5 to 1.6, and it predicted the changes between one laboratory's films no better than assuming none. In–Zn and In–Ga–Zn oxides read 0.45 to 0.75, and no oxide of Hf or Zr could be checked. Other temperatures are nearly unchecked, and the cold values can be much lower still, as Si₃N₄'s was at 100 K.", "at_300_k_w_per_m_k": 0.865, "along_x_y_and_z_at_300_k_w_per_m_k": [0.845, 0.909, 0.842], "by_temperature_w_per_m_k": {"100 K": 0.479, "150 K": 0.634, "200 K": 0.741, "250 K": 0.814, "300 K": 0.865, "400 K": 0.927, "500 K": 0.96, "600 K": 0.98}}, "dielectric_response": {"method": "Perturbation theory in r²SCAN+rVV10 by our DFT code, on a shifted 2×2×2 mesh, with the ions' part from the harmonic modes at Γ. One soft mode can dominate that part in a cell.", "known_error": "These weren't themselves checked against measurements. In 356 oxide cells both constants were a median 2% above those of a method in VASP, whose static constant erred by about 25% against measured oxides. That one was 1.6 to 1.8 times too high for five of nine films with much La or Zr, and only 0.4 to 0.6 of the four highest measured constants, those of Nb₂O₅, SrTa₂O₆, LaLuO₃ and a bismuth borate.", "electronic_dielectric_constant": 4.46, "static_dielectric_constant": 15.9, "mean_born_charges_e": {"In": 3.35, "O": -2.13, "Sn": 4.04}}, "notes_on_the_results": {"remarks": ["1 of the 6 melts showed Bragg peaks at first, and ended amorphous only when cooled again, faster."]}, "run_times": ["r²SCAN+rVV10 relaxation, perturbation theory with a field and Allen–Feldman sums in our DFT code (97 atoms): 692 s on 16 vCPUs (AMD EPYC)."]}